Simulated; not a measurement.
{"formula": "VSe2", "space_group": "P-3m1", "property": "a calculation that gave no result", "of": "relaxed structure and ground state", "method": {"name": "HSE06", "program": "dft", "in_general": "The crystal is relaxed with density functional theory in a plane-wave PAW code, using HSE06, a hybrid functional with a quarter of exact exchange at short range, with spin. DFT starts from a learned potential's guess (PET-MAD or PET-OMat) where that lies near the starting structure, and from the starting structure too where the guess goes far. A few collinear magnetic orders are tried wherever a moment survives, and the relaxation keeps the starting symmetry unless such an order lowers it. All this is at 0 K, for perfectly ordered crystals, without zero-point energy, spin–orbit coupling, a Hubbard U or long-range dispersion forces. Here r²SCAN relaxes each crystal first and searches its magnetic orders. HSE06 then relaxes it again on a coarser k-mesh, and its energy is corrected to the usual mesh by the change that r²SCAN shows between the two. That leaves an error of about 2 meV per atom in an insulator, and up to 20 in a metal. Where both functionals give a crystal no moments and a gap of over 0.15 eV, and r²SCAN shows that the coarser mesh displaces its structure, that is corrected in the same way."}, "notes": ["Its times may leave out other runs that it had begun."], "structure": {"relaxed_in": null, "starting_structure": "a calculated one from the Materials Project", "before_relaxation": {"space_group": "P-3m1", "cell": {"a": 3.426, "c": 6.35}, "sites": [["V", "1a", 0, 0, 0], ["Se", "2d", "1/3", "2/3", 0.2413]]}}, "notes_on_the_results": {"notes": ["It was stopped before it finished."]}, "run_times": {"this_calculation": ["r²SCAN single point, 7 runs: from 3 s (3 atoms, 196 k-points, spin-polarised) to 13 s (6 atoms, 288 k-points, spin-polarised, light settings) on 4 vCPUs, summing to 49 s.", "r²SCAN single point, 4 runs (12 atoms, 144 k-points, spin-polarised, light settings): 5 to 7 s each on 16 vCPUs (AMD EPYC), summing to 25 s.", "r²SCAN relaxation, 3 runs (3 atoms, spin-polarised): from 5 s (243 k-points, 3 steps) to 14 s (576 k-points, 9 steps) on 4 vCPUs (AMD EPYC), summing to 29 s.", "r²SCAN relaxation, 7 runs (spin-polarised): from 15 s (3 atoms, 3,993 k-points, 6 steps) to 1.7 min (12 atoms, 192 k-points, 7 steps) on 16 vCPUs, summing to 5.3 min.", "r²SCAN+U single point, 18 runs (spin-polarised): from 4 s (3 atoms, 196 k-points) to 18 s (3 atoms, 4,400 k-points) on 4 vCPUs (AMD EPYC), summing to 2.2 min.", "r²SCAN+U single point, 4 runs (spin-polarised): from 13 s (12 atoms, 144 k-points, light settings) to 96 s (6 atoms, 2,200 k-points) on 16 vCPUs, summing to 2.6 min.", "r²SCAN+U search for the lowest filling of the orbitals, 2 runs (spin-polarised, light settings): 5 s (6 atoms, 30 k-points) and 8 s (3 atoms, 75 k-points) on 4 vCPUs (AMD EPYC).", "r²SCAN+U single point (3 atoms, 576 k-points, light settings): 3 s on 4 vCPUs (AMD EPYC).", "HSE06 single point, 4 runs (spin-polarised): from 68 s (3 atoms, 450 k-points) to 9.1 min (6 atoms, 225 k-points) on 16 vCPUs, summing to 16 min.", "PBEsol+U single point, 6 runs (spin-polarised): from 2 s (3 atoms, 75 k-points) to 7 s (6 atoms, 36 k-points) on 4 vCPUs (AMD EPYC), summing to 28 s.", "PBEsol+U search for the lowest filling of the orbitals, 2 runs (spin-polarised, light settings): 9 s (3 atoms, 75 k-points) and 43 s (6 atoms, 36 k-points) on 4 vCPUs (AMD EPYC).", "PBEsol+U single point, 6 runs (spin-polarised): from 5 s (3 atoms, 75 k-points) to 8 s (6 atoms, 36 k-points) on 4 vCPUs (AMD EPYC), summing to 37 s.", "HSE06 relaxation (6 atoms, 225 k-points, spin-polarised, 8 steps): 55 min on 16 vCPUs (Intel Xeon).", "HSE06 relaxation, unfinished (6 atoms, 96 k-points, spin-polarised): 5.0 h on 16 vCPUs (AMD EPYC).", "Together these used 102 vCPU-hours."]}}